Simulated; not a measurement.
{"formula": "LaY4Pd5", "space_group": "P4/mmm", "property": "electric field gradients and quadrupole couplings", "method": {"name": "r²SCAN", "program": "dft", "known_error": "In our tests on 74 crystals, 83 quadrupole couplings of various elements lay typically 10% from the measured ones, and within 25% four times in five, though small ones can be far off."}, "notes": ["The gradients are for atoms at rest. Vzz is the tensor's principal value of largest size. A coupling is the size of eQVzz/h, for the isotope's tabulated quadrupole moment Q (Stone, IAEA, INDC(NDS)-0833, 2021). A site's number counts its element's sites in the structure's order."], "caution": "Some of these results are doubtful; see the notes after them.", "structure": {"cell": {"a": 3.519, "c": 17.771}, "sites": [["La", "1a", 0, 0, 0], ["Y", "2g", 0, 0, 0.2066], ["Y", "2g", 0, 0, 0.4024], ["Pd", "1d", 0.5, 0.5, 0.5], ["Pd", "2h", 0.5, 0.5, 0.1148], ["Pd", "2h", 0.5, 0.5, 0.3055]], "relaxed_in": "r²SCAN", "starting_structure": "a calculated one from the Alexandria database"}, "values": {"sites": {"La": {"Vzz_1e21_V_per_m2": -11.4, "asymmetry": 0.0, "Vzz_axis": "along c", "isotope": "139La", "quadrupole_coupling_size_MHz": 57.0, "highest_NQR_line_MHz": 12.2}, "Y1": {"Vzz_1e21_V_per_m2": 1.63, "asymmetry": 0.0}, "Y2": {"Vzz_1e21_V_per_m2": 1.21, "asymmetry": 0.0}, "Pd1": {"Vzz_1e21_V_per_m2": null}, "Pd2": {"Vzz_1e21_V_per_m2": null}, "Pd3": {"Vzz_1e21_V_per_m2": null}}}, "ground_state": {"method": "r²SCAN", "program": "dft", "energy_above_hull_meV_per_atom": 43, "magnetic_order": "none"}, "notes_on_the_results": {"notes": ["In 10²¹ V/m², Vzz comes out as −0.98 (asymmetry 0.00) at Pd1, +0.43 (asymmetry 0.00) at Pd2 and −0.79 (asymmetry 0.00) at Pd3. That isn't given as a value, since it changes much with the k-points.", "At Y1 and Y2, a coarser mesh of k-points may change the gradient by up to a quarter, or by 0.04 × 10²¹ V/m² where it is small."]}, "run_times": {"this_property": ["r²SCAN single point with electric field gradients, 2 runs (10 atoms): 15 s (900 k-points) and 17 s (1,734 k-points) on 16 vCPUs (AMD EPYC)."]}}